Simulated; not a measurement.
{"formula": "Pd4AuB", "space_group": "C2/c", "property": "Mössbauer parameters", "of": {"nucleus": "197Au"}, "method": {"name": "r²SCAN", "program": "dft", "known_error": "Those of linear gold(I) were 11 to 38% too small, and those of square-planar gold(III) up to 1.9 mm/s off, most of all where the measured one is near zero."}, "notes": ["Spin–orbit coupling is left out, which can move the gradients at and beside Au. In our tests it moved some heavy elements' by next to nothing, and Bi's in Bi₂Se₃ by over half."], "structure": {"cell": {"a": 12.815, "b": 4.956, "c": 5.652, "beta": 107.41}, "sites": [["Pd", "8f", 0.0968, 0.0904, 0.9472], ["Pd", "8f", 0.1955, 0.403, 0.6394], ["Au", "4e", 0, 0.4024, 0.25], ["B", "4c", 0.25, 0.25, 0]], "relaxed_in": "r²SCAN", "starting_structure": "a calculated one from the Alexandria database"}, "values": {"sites": {"Au": {"isomer_shift_mm_per_s": null, "quadrupole_splitting_mm_per_s": 0.1, "Vzz_1e21_V_per_m2": 0.91, "asymmetry": 0.21, "Vzz_axis": "at 40° to its shortest bond (to Pd)"}}}, "ground_state": {"method": "r²SCAN", "program": "dft", "energy_above_hull_meV_per_atom": 0, "magnetic_order": "none"}, "notes_on_the_results": {"notes": ["The parameters are for atoms at rest. Velocities are for the γ ray of 77.3 keV. The splitting has the sign of eQVzz, for the ground level's tabulated quadrupole moment Q of +547 mb (Stone, IAEA, INDC(NDS)-0833, 2021).", "At Au the isomer shift comes out as +0.57 mm/s.", "At Au, a coarser mesh of k-points changes the quadrupole splitting by 0.02 mm/s.", "By Löwdin's projections in the DFT code, Au's d orbitals hold 9.74 electrons, and dxy + dx²−y² − (dxz + dyz)/2 − dz² is −0.01, with z along the axis of Vzz. These counts move charge from anions to cations, so they compare only between sites with like neighbours, and to about 0.03 electron. A positive imbalance makes Vzz more positive, but uneven p orbitals, which aren't counted, often outweigh it.", "The isomer shift is against a source in Pt, from the density at the nucleus by a straight line that is fitted to the measured shifts of 12 sites. It misses those by nearly a fifth of their range, so the shift isn't given as a value."]}, "run_times": {"this_property": ["r²SCAN single point with electric field gradients (12 atoms, 1,296 k-points): 60 s on 16 vCPUs (Intel Xeon).", "r²SCAN single point with electric field gradients on a coarser k-mesh as a check (12 atoms, 540 k-points): 51 s on 4 vCPUs (Intel Xeon).", "r²SCAN single point (12 atoms, 540 k-points): 21 s on 16 vCPUs (AMD EPYC).", "Together these used 25 vCPU-minutes."]}}